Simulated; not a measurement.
{"formula": "SrCa2PdN", "space_group": "P4/mmm", "property": "plasma frequency and Fermi velocity", "method": {"name": "r²SCAN", "program": "The DFT code and BoltzTraP2 26.3.1", "known_error": "In our tests on 28 metals, its plasma frequencies missed the measured ones by 13% in the median and were mostly too high, most of all in the magnets Fe and FeSn, at 1.7 and 2.6 times the measured."}, "notes": ["BoltzTraP2 interpolated the bands from 180 irreducible k-points. The sums over the Fermi surface are at 300 K, without spin–orbit coupling. The plasma frequency is Drude's, unscreened. All electrons are taken to have one mean free path λ, which isn't calculated. Correlations that make electrons heavier are left out."], "values": {"plasma_frequency_eV": 3.52, "rms_fermi_velocity_1e5_m_per_s": 5.17, "resistivity_times_mean_free_path_1e-16_ohm_m2": 22.1, "lowest_plasma_frequency_eV": 3.47, "highest_plasma_frequency_eV": 3.62, "resistivity_times_mean_free_path_along_best_axis_1e-16_ohm_m2": 21.6, "resistivity_times_mean_free_path_along_worst_axis_1e-16_ohm_m2": 22.3}, "structure": {"cell": {"a": 4.757, "c": 5.2}, "sites": [["Sr", "1a", 0, 0, 0], ["Ca", "2e", 0, 0.5, 0.5], ["Pd", "1c", 0.5, 0.5, 0], ["N", "1b", 0, 0, 0.5]], "relaxed_in": "r²SCAN", "starting_structure": "a calculated one from the Alexandria database"}, "ground_state": {"method": "r²SCAN", "program": "dft", "energy_above_hull_meV_per_atom": 108, "magnetic_order": "none"}, "notes_on_the_results": {"notes": ["The plasma frequency is 3.47 eV in the ab plane and 3.62 along c, with a root mean square of 3.52. On their own k-mesh, these sums have 0.42 states per eV and atom at the Fermi level.", "The resistivity times λ is 22.3 × 10⁻¹⁶ Ω m² in the ab plane and 21.6 along c, with a harmonic mean of 22.1."]}, "run_times": {"this_property": ["r²SCAN single point with band energies, 3 runs (5 atoms, 360 k-points): from 8 s (bands at 70 k-points) to 12 s (bands at 320 k-points) on 4 vCPUs, summing to 28 s.", "BoltzTraP2, band interpolation and Boltzmann transport, 2 runs (5 atoms, 2 bands): 6 s (180 irreducible k-points) and 7 s (70 irreducible k-points) on 4 vCPUs (AMD EPYC).", "Together these used 2.7 vCPU-minutes."]}}